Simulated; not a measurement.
{"material": "amorphous SiO₂/largely crystalline HfO₂ with an oxide layer of 75% Ti and 25% Pr", "family": "dipole layers between amorphous silica and largely crystalline hafnia", "design": {"dopant": "Ti", "codopant": "Pr", "share": 25}, "added_cations_1e14_per_cm2": {"Pr": 1.81, "Ti": 5.44}, "method": "Learned potentials made this structure. NEP89 quenched the two films, and PET-MAD relaxed them, and then, with every mass set to 25 u, melted the middle of the stack at 5000 K, held it at 3200 K for 4.5 ps, cooled it to 1400 K in 9 ps and then to 100 K, and relaxed it. r²SCAN in our DFT code at 500 eV (PAW, Γ point, dipole correction) then relaxed it for up to 12 steps, towards 0.12 eV/Å. Atoms tagged 0 stayed where the potentials put them, and those tagged 2 moved as one body. The undoped stacks' and crystalline oxides' values were calculated beforehand in our DFT code, with the same PAW files. A threshold shift is the vacuum step of a blank, which is the same stack with a layer of HfO₂, less this stack's. The learned potential is poor for open 4f shells, so it melted La in place of Pr, and only the DFT relaxation tells the two apart. There Pr is trivalent, with its 4f electrons held in the core, so their levels are left out of the gap.", "check_against_measurements": "This method missed its check: for six elements, differences between mean shifts were 0.32 V off, where 0.25 was allowed and predicting no change gives 0.44. That supports a large change's direction, and not its size. The other quantities are unchecked. No measured shift was compared for Pr. Measured with Ti alone, in other stacks: about +0.25 V for 1 nm of its oxide (Maeng et al., Applied Physics Letters 96, 082905, 2010).", "limits": "There is no silicon channel, gate metal or fixed charge, and the layer was put at the interface by hand. The potentials have no explicit long-range electrostatics. PET-MAD's energies favour large dipoles more than r²SCAN's do, so it probably exaggerates differences between layers. The slab's free faces can set its gap. The melt's height is fixed by an assumed volume for each oxide, which the added thickness mostly repeats.", "note": "This is one small glass. Its step scatters from glass to glass by 0.6 to 1.2 V, depending on the layer, so only the mean of many is a prediction. A state's shares are as our DFT code divides it among the atoms, and another division would give other shares.", "caution": "Some of these results are doubtful; see the notes after them.", "zero_of_the_shifts": "The blank only adds HfO₂ to HfO₂, which should shift nothing, yet its vacuum step lies 0.26 ± 0.05 V from that of the stack with no layer, for an unknown cause. So the zero of these shifts is unsure by about that much, and those from the blank were mostly more negative than the measured ones. This layer's mean shift is negative from the blank and positive from the stack with no layer, so the calculation doesn't show which way it moves a threshold.", "threshold_shift_of_all_cells_V": {"mean": -0.144, "standard_error": 0.068, "cells": 127, "mean_from_the_stack_with_no_layer": 0.122}, "r2SCAN": {"vacuum_step_hafnia_less_silica_eV": -2.536, "slab_gap_eV": 2.414, "highest_filled_state_shares": {"O": 0.95, "Si": 0.04, "Hf": 0.0, "Ti": 0.0, "Pr": 0.01}, "lowest_empty_state_shares": {"O": 0.24, "Si": 0.0, "Hf": 0.05, "Ti": 0.71, "Pr": 0.0}, "threshold_shift_V": 1.56, "largest_force_left_eV_per_angstrom": 0.084, "dopants": {"Pr": {"effective_coordination_number": 4.87, "oxygen_bond_angstrom": 2.339, "share_of_its_oxygens_on_Si": 0.78, "share_of_its_oxygens_on_Hf": 0.22}, "Ti": {"effective_coordination_number": 4.34, "oxygen_bond_angstrom": 1.879, "share_of_its_oxygens_on_Si": 0.25, "share_of_its_oxygens_on_Hf": 0.58}}, "Si_O_Si_bridges": 42, "oxygens_on_one_Si": 12, "O_O_bonds": 0}, "structure_from_the_learned_potentials": {"cell_angstrom": [10.5, 10.5, 29.0], "elements": "O O O O O O Si O Si Si Si O O O O O Si Si Si O O O O O O Si Si Si O O O Si O O O O Si O O O O Si O O O O Si Si O O Si Si O O Si O O O O O Si Si Si Si O O O Si O O O Si O O Hf O O Hf O Hf O O O Hf O Hf O O O O Hf O Hf Hf Hf Hf O O O O O O Hf O O O Hf O Hf O O O O Hf O O Hf Hf O O O Hf O O Hf O Hf O O O Hf Hf O O O Hf Hf O O O O Hf O O O O O Ti O Ti Ti O O O O O O O Ti O Ti O O O Ti Pr Pr", "tags": "10111001101101000101001001100010000101111001000010001111001111100101010121112212222122111221211121121122211112112222121221122112211122122111222111111111111111111111111", "positions_angstrom": [[7.864, 2.465, 9.965], [5.072, 6.774, 6.476], [1.538, 6.49, 9.602], [9.47, 5.991, 12.278], [2.159, 0.453, 12.312], [7.881, 7.636, 6.139], [1.552, 8.604, 6.482], [6.091, 8.72, 10.666], [3.083, 5.938, 9.599], [4.148, 9.952, 6.314], [7.47, 9.483, 11.033], [4.667, 0.244, 12.848], [2.979, 3.093, 6.383], [1.182, 2.594, 11.152], [3.766, 5.393, 8.206], [9.77, 1.144, 8.571], [4.413, 2.364, 6.615], [10.393, 8.484, 15.015], [8.202, 1.289, 8.975], [4.188, 7.158, 9.85], [1.189, 4.68, 7.965], [5.832, 3.13, 6.307], [7.202, 10.232, 12.44], [2.469, 7.542, 7.346], [9.342, 5.638, 5.418], [3.631, 0.982, 11.891], [6.162, 0.43, 13.44], [9.357, 4.074, 5.865], [6.7, 7.83, 8.331], [0.802, 9.751, 7.345], [3.044, 4.577, 10.498], [0.252, 5.694, 8.826], [4.373, 0.968, 5.767], [9.897, 6.681, 7.826], [2.63, 5.498, 5.883], [6.452, 6.115, 10.515], [3.447, 0.871, 8.768], [4.706, 5.776, 12.61], [0.621, 10.439, 10.248], [3.642, 2.611, 12.12], [9.708, 8.689, 16.442], [7.42, 2.819, 6.587], [1.883, 1.278, 8.585], [6.564, 1.977, 13.453], [0.444, 3.66, 5.777], [4.423, 2.023, 8.203], [1.805, 4.212, 6.508], [0.62, 0.262, 8.584], [3.34, 6.2, 15.33], [3.784, 10.035, 7.907], [9.432, 7.019, 6.286], [6.34, 7.835, 6.753], [8.759, 0.438, 14.852], [9.843, 4.92, 9.834], [5.822, 7.422, 9.746], [10.132, 1.113, 12.58], [8.34, 2.939, 5.179], [7.462, 1.465, 7.52], [9.312, 7.761, 14.023], [3.828, 0.65, 10.323], [10.196, 0.714, 14.196], [8.623, 7.313, 12.595], [2.43, 3.613, 11.624], [3.541, 6.37, 6.931], [8.438, 3.956, 7.263], [7.856, 10.384, 9.756], [2.795, 9.296, 5.609], [6.241, 5.792, 12.13], [5.598, 9.187, 6.189], [8.67, 8.435, 11.417], [0.24, 7.899, 5.742], [0.867, 0.966, 11.494], [7.814, 3.146, 21.803], [1.174, 1.364, 20.115], [2.291, 6.678, 19.698], [8.685, 0.151, 17.929], [7.813, 10.147, 21.804], [3.975, 1.392, 22.3], [6.054, 10.34, 14.993], [1.31, 6.641, 23.396], [7.858, 1.394, 23.76], [10.342, 6.643, 22.002], [10.341, 3.143, 22.004], [7.592, 3.188, 19.712], [2.605, 4.892, 23.772], [1.31, 3.141, 23.396], [8.872, 3.881, 14.198], [6.2, 0.048, 17.651], [8.932, 1.373, 20.196], [7.857, 4.893, 23.759], [6.564, 3.14, 23.39], [3.714, 8.25, 20.153], [9.227, 4.892, 22.288], [2.353, 3.092, 19.712], [5.026, 4.915, 18.655], [7.479, 10.26, 19.581], [0.164, 1.391, 23.816], [3.674, 4.931, 20.211], [1.168, 8.364, 19.976], [5.418, 1.39, 23.821], [4.002, 1.233, 16.564], [6.411, 1.418, 19.887], [1.31, 10.14, 23.396], [0.163, 4.892, 23.818], [2.564, 6.645, 21.814], [2.888, 3.407, 15.228], [10.176, 4.854, 18.236], [5.717, 4.405, 14.996], [4.916, 1.614, 18.344], [10.34, 10.141, 22.005], [1.185, 4.868, 19.546], [3.696, 1.421, 20.04], [5.088, 10.141, 22.008], [6.564, 6.64, 23.389], [2.605, 1.395, 23.773], [5.417, 8.39, 23.821], [3.978, 4.78, 14.171], [9.228, 1.392, 22.288], [0.846, 10.163, 18.229], [2.562, 3.146, 21.813], [7.815, 6.645, 21.803], [7.636, 6.655, 19.666], [6.173, 3.275, 18.21], [2.605, 8.394, 23.77], [3.977, 8.391, 22.299], [8.916, 8.494, 19.953], [10.26, 8.387, 18.324], [5.417, 4.891, 23.821], [7.856, 8.393, 23.758], [8.957, 4.905, 20.112], [2.324, 10.085, 19.707], [10.242, 1.343, 18.656], [0.163, 8.39, 23.818], [5.088, 3.141, 22.008], [9.114, 3.128, 18.267], [6.564, 10.14, 23.39], [9.228, 8.391, 22.288], [6.92, 4.373, 12.485], [3.68, 3.352, 18.225], [6.394, 8.54, 19.672], [5.089, 6.64, 22.007], [3.975, 4.891, 22.3], [2.562, 10.147, 21.814], [6.449, 4.908, 20.1], [3.659, 6.585, 18.184], [0.505, 1.839, 15.064], [1.079, 7.373, 15.17], [4.382, 10.016, 16.237], [7.258, 2.23, 16.033], [4.916, 8.139, 18.54], [2.712, 7.483, 16.355], [2.832, 9.218, 15.732], [0.48, 4.467, 16.375], [1.255, 7.058, 17.806], [9.093, 6.544, 18.179], [2.05, 4.51, 12.918], [0.472, 9.802, 14.294], [1.218, 2.594, 17.968], [7.133, 3.434, 14.374], [3.822, 9.877, 18.305], [1.512, 2.913, 16.129], [6.176, 6.562, 18.25], [4.807, 8.197, 16.719], [7.067, 6.974, 12.918], [7.514, 0.558, 16.232], [0.176, 5.376, 14.146], [8.948, 3.704, 11.405]]}, "structure_after_r2SCAN": {"cell_angstrom": [10.5, 10.5, 29.0], "elements": "O O O O O O Si O Si Si Si O O O O O Si Si Si O O O O O O Si Si Si O O O Si O O O O Si O O O O Si O O O O Si Si O O Si Si O O Si O O O O O Si Si Si Si O O O Si O O O Si O O Hf O O Hf O Hf O O O Hf O Hf O O O O Hf O Hf Hf Hf Hf O O O O O O Hf O O O Hf O Hf O O O O Hf O O Hf Hf O O O Hf O O Hf O Hf O O O Hf Hf O O O Hf Hf O O O O Hf O O O O O Ti O Ti Ti O O O O O O O Ti O Ti O O O Ti Pr Pr", "tags": "10111001101101000101001001100010000101111001000010001111001111100101010121112212222122111221211121121122211112112222121221122112211122122111222111111111111111111111111", "positions_angstrom": [[7.871, 2.435, 9.994], [5.072, 6.774, 6.476], [1.535, 6.49, 9.61], [9.517, 6.006, 12.183], [2.226, 0.524, 12.304], [7.881, 7.636, 6.139], [1.552, 8.604, 6.482], [6.101, 8.729, 10.674], [3.092, 5.973, 9.586], [4.148, 9.952, 6.314], [7.495, 9.485, 10.987], [4.756, 0.324, 12.85], [2.979, 3.093, 6.383], [1.266, 2.652, 11.126], [3.766, 5.393, 8.206], [9.77, 1.144, 8.571], [4.413, 2.364, 6.615], [10.567, 8.566, 14.88], [8.202, 1.289, 8.975], [4.196, 7.191, 9.829], [1.189, 4.68, 7.965], [5.832, 3.13, 6.307], [7.281, 10.245, 12.4], [2.469, 7.542, 7.346], [9.342, 5.638, 5.418], [3.706, 1.021, 11.872], [6.276, 0.502, 13.386], [9.357, 4.074, 5.865], [6.7, 7.83, 8.331], [0.802, 9.751, 7.345], [3.104, 4.638, 10.513], [0.252, 5.694, 8.826], [4.373, 0.968, 5.767], [9.897, 6.681, 7.826], [2.63, 5.498, 5.883], [6.477, 6.147, 10.495], [3.447, 0.871, 8.768], [4.79, 5.818, 12.6], [0.652, 10.467, 10.259], [3.733, 2.649, 12.086], [9.912, 8.802, 16.315], [7.42, 2.819, 6.587], [1.883, 1.278, 8.585], [6.721, 2.037, 13.381], [0.444, 3.66, 5.777], [4.423, 2.023, 8.203], [1.805, 4.212, 6.508], [0.62, 0.262, 8.584], [3.569, 6.342, 15.298], [3.784, 10.035, 7.907], [9.432, 7.019, 6.286], [6.34, 7.835, 6.753], [8.874, 0.484, 14.772], [9.845, 4.895, 9.808], [5.826, 7.446, 9.734], [10.196, 1.227, 12.522], [8.34, 2.939, 5.179], [7.462, 1.465, 7.52], [9.487, 7.808, 13.906], [3.863, 0.648, 10.315], [10.3, 0.796, 14.12], [8.706, 7.343, 12.516], [2.519, 3.652, 11.617], [3.541, 6.37, 6.931], [8.438, 3.956, 7.263], [7.851, 10.364, 9.7], [2.795, 9.296, 5.609], [6.319, 5.84, 12.104], [5.598, 9.187, 6.189], [8.717, 8.452, 11.335], [0.24, 7.899, 5.742], [0.947, 1.026, 11.459], [7.959, 3.346, 21.702], [1.328, 1.582, 20.006], [2.455, 6.885, 19.59], [8.908, 0.249, 17.853], [7.958, 10.347, 21.703], [4.12, 1.592, 22.2], [6.203, 10.429, 14.944], [1.454, 6.842, 23.295], [8.002, 1.594, 23.66], [10.486, 6.844, 21.901], [10.486, 3.343, 21.903], [7.745, 3.376, 19.612], [2.749, 5.092, 23.671], [1.455, 3.342, 23.295], [9.018, 3.923, 14.092], [6.409, 0.166, 17.646], [9.094, 1.555, 20.094], [8.002, 5.094, 23.658], [6.709, 3.341, 23.289], [3.878, 8.451, 20.052], [9.372, 5.093, 22.187], [2.518, 3.3, 19.605], [5.198, 5.106, 18.56], [7.646, 10.438, 19.484], [0.308, 1.592, 23.715], [3.829, 5.133, 20.109], [1.324, 8.563, 19.873], [5.562, 1.591, 23.721], [4.31, 1.413, 16.449], [6.58, 1.613, 19.804], [1.455, 10.341, 23.295], [0.308, 5.093, 23.717], [2.708, 6.845, 21.714], [2.977, 3.556, 15.292], [10.312, 5.048, 18.146], [5.856, 4.469, 14.974], [5.107, 1.796, 18.254], [10.485, 10.342, 21.904], [1.349, 5.08, 19.417], [3.848, 1.602, 19.942], [5.233, 10.342, 21.908], [6.709, 6.841, 23.288], [2.749, 1.595, 23.672], [5.562, 8.591, 23.72], [4.117, 4.856, 14.187], [9.372, 1.592, 22.188], [1.036, 10.373, 18.128], [2.707, 3.346, 21.712], [7.96, 6.846, 21.702], [7.796, 6.862, 19.568], [6.354, 3.472, 18.111], [2.75, 8.594, 23.669], [4.121, 8.592, 22.198], [9.074, 8.694, 19.872], [10.421, 8.613, 18.216], [5.562, 5.092, 23.72], [8.001, 8.593, 23.657], [9.112, 5.098, 20.016], [2.488, 10.291, 19.602], [10.404, 1.535, 18.558], [0.308, 8.591, 23.717], [5.233, 3.342, 21.908], [9.266, 3.313, 18.184], [6.709, 10.341, 23.29], [9.373, 8.592, 22.187], [7.009, 4.422, 12.455], [3.871, 3.521, 18.163], [6.552, 8.718, 19.615], [5.233, 6.841, 21.906], [4.12, 5.092, 22.199], [2.707, 10.348, 21.713], [6.605, 5.106, 20.003], [3.834, 6.784, 18.088], [0.588, 1.914, 15.009], [1.27, 7.476, 15.028], [4.511, 10.168, 16.121], [7.43, 2.309, 15.976], [5.093, 8.347, 18.452], [2.873, 7.642, 16.264], [2.949, 9.392, 15.643], [0.486, 4.685, 16.239], [1.448, 7.295, 17.695], [9.268, 6.755, 18.11], [2.147, 4.525, 12.937], [0.599, 9.896, 14.157], [1.355, 2.837, 17.86], [7.278, 3.512, 14.291], [3.974, 10.075, 18.199], [1.492, 3.124, 16.024], [6.346, 6.768, 18.158], [4.968, 8.388, 16.626], [7.162, 7.012, 12.897], [7.669, 0.642, 16.167], [0.311, 5.538, 13.987], [9.008, 3.674, 11.401]]}, "notes_on_the_results": {"known_limit": "Where our DFT code holds a lanthanide's 4f shell in the core, it uses pslibrary's PAW files with an added f projector. That projector was set by agreement with VASP, so a repeat in VASP isn't wholly independent. "}, "run_times": ["melt and quench of 2 cells with the learned potential PET-MAD, 64 runs (167 atoms): 2,218 to 6,392 s each on 4 vCPUs (AMD EPYC, Intel Xeon).", "r²SCAN relaxation in our DFT code, 128 runs (167 atoms): 130 to 1,013 s each on 16 vCPUs (AMD EPYC, Intel Xeon).", "HSE06 single point in our DFT code, 4 runs (167 atoms): 500 to 757 s each on 16 vCPUs (AMD EPYC)."]}